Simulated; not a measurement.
{"formula": "Gd2Au2Sn", "space_group": "P4/mbm", "property": "magnetic moments under pressure", "method": {"name": "r²SCAN, from cells of slightly less and more volume with the shape and atoms relaxed, at 0 K", "program": "dft", "known_error": "In our tests of r²SCAN on three strongly magnetic metals, the net moment's fall with pressure was within 12% of the measured one in two of them, but three times too small in YFe₂, and in 29 crystals whose d ln m/d ln V was 1 or more, another meta-GGA found no magnetic order in half, and typically differed by a factor of two in the rest."}, "notes": ["The values leave out spin–orbit coupling.", "The remaining notes are on the crystal's structure and ground state.", "r²SCAN can choose the wrong magnetic order in a metal."], "caution": "The crystal's structure or ground state is in some doubt; see the notes after the results.", "values": {"log_moment_slope_with_log_volume": 0.03, "hydrostatic_bulk_modulus_GPa": 86.7}, "structure": {"cell": {"a": 7.917, "c": 3.83}, "sites": [["Gd", "4g", 0.1717, 0.6717, 0], ["Au", "4h", 0.3736, 0.8736, 0.5], ["Sn", "2b", 0, 0, 0.5]], "relaxed_in": "r²SCAN", "starting_structure": "a calculated one from the Materials Project"}, "ground_state": {"method": "r²SCAN", "program": "dft", "energy_above_hull_meV_per_atom": 35, "magnetic_order": "antiferromagnetic"}, "notes_on_the_results": {"notes": ["With 2% less and more volume (steps of 0.02 in ln V), and the shape and atoms relaxed, in the same magnetic order, the pressure changes by +1.82 and −1.65 GPa, which is a bulk modulus of 86.7 GPa. Each 1% of volume changes a by 0.32% and c by 0.36%.", "The integral of the spin density's size, which is 2.94 μB per atom, changes by −0.06% when squeezed and by +0.06% when stretched, so d ln m/d ln V is 0.03.", "The remaining notes are on the crystal's structure and ground state.", "In its magnetic order, a distortion shifts atoms by up to 0.01 Å, which is averaged out in the structure that is given."]}, "run_times": {"this_property": ["r²SCAN relaxation in a fixed cell, 7 runs (20 atoms, 256 k-points, spin-polarised): from 1.7 min (1 step) to 5.0 min (3 steps) on 16 vCPUs (Intel Xeon), summing to 19 min."]}}